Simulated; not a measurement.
{"formula": "Ni6SnS2", "space_group": "I4mm", "property": "Mössbauer parameters", "of": {"nucleus": "119Sn"}, "method": {"name": "r²SCAN", "program": "dft", "known_error": "In our tests its isomer shifts missed 27 measured ones by 0.12 mm/s on average, and its splittings were typically a quarter off, and too large for tin(II)."}, "notes": ["The parameters are for atoms at rest. Velocities are for the γ ray of 23.87 keV. The splitting has the sign of eQVzz, for the excited level's tabulated quadrupole moment Q of −132 mb (Stone, IAEA, INDC(NDS)-0833, 2021).", "The hyperfine field rests on the calculated magnetic order, leaves out its orbital and dipolar parts, and isn't given as a value. At Sb in Pd₂MnSb it was 15% too large (Phys. Rev. C 13, OSTI 7362589).", "The isomer shift is against CaSnO₃ or SnO₂, from the density at the nucleus by a straight line that is fitted to the measured shifts of 27 sites. How well it ranks similar crystals hasn't been tested.", "Spin–orbit coupling is left out, which can move the gradients at and beside Sn. In our tests it moved some heavy elements' by next to nothing, and Bi's in Bi₂Se₃ by over half.", "The gradients are those of the magnetic state, whose order, uneven filling of the orbitals or slight distortion can give a site a gradient or an asymmetry that the structure's symmetry forbids.", "A range runs over a site's atoms, which the magnetic state makes differ."], "caution": "The crystal's structure or ground state is in some doubt; see the notes after the results.", "values": {"sites": {"Sn": {"isomer_shift_mm_per_s": 1.31, "quadrupole_splitting_mm_per_s": -0.03, "Vzz_1e21_V_per_m2": 0.37, "asymmetry": {"from": 0.01, "to": 0.08}, "Vzz_axis": "along c", "contact_hyperfine_field_T": null}}}, "structure": {"cell": {"a": 3.609, "c": 18.043}, "sites": [["Ni", "2a", 0, 0, 0], ["Ni", "2a", 0, 0, 0.2915], ["Ni", "4b", 0, 0.5, 0.1056], ["Ni", "4b", 0, 0.5, 0.3928], ["Sn", "2a", 0, 0, 0.4984], ["S", "2a", 0, 0, 0.1745], ["S", "2a", 0, 0, 0.8182]], "relaxed_in": "r²SCAN", "starting_structure": "a guess, made by putting other elements into another crystal's structure, and relaxing or resizing it with learned potentials"}, "ground_state": {"method": "r²SCAN", "program": "dft", "energy_above_hull_meV_per_atom": 41, "magnetic_order": "ferrimagnetic", "kind_of_order_is_decided_in_this_method": false}, "notes_on_the_results": {"notes": ["At Sn the calculation gives a contact hyperfine field of −0.5 to +0.4 T, counted as positive along the crystal's net spin moment.", "By Löwdin's projections, Sn's valence shell holds 1.43 s and 3.15 p electrons, of which the p orbital along the axis of Vzz holds 1.10 electrons, and the two across it 1.03 each on average. These counts move charge from anions to cations, so they compare only between sites with like neighbours, and to about 0.03 electron. In our tests an imbalance of under 0.2 electron followed the gradient poorly. In a few test crystals an s electron was worth about +3.6 mm/s of shift, and a p electron −0.4.", "The remaining notes are on the crystal's structure and ground state.", "The magnetic order is undecided, since the lowest states are too close to rank with confidence. DFT often gives a metal weak moments that the real one lacks, so this one's may not be real."]}, "run_times": {"this_property": ["r²SCAN single point with electric field gradients, 2 runs (18 atoms, spin-polarised): 3.7 min (392 k-points) and 9.9 min (864 k-points) on 16 vCPUs (AMD EPYC).", "r²SCAN single point (18 atoms, 400 k-points, spin-polarised): 5.9 min on 16 vCPUs (AMD EPYC).", "Together these used 5.2 vCPU-hours."]}}